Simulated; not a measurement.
{"formula": "K2PdP2S6", "space_group": "Pnma", "property": "orbital make-up of the electronic states", "method": {"name": "r²SCAN+rVV10, with Löwdin's projections of the states", "program": "our DFT code", "known_error": "In our tests on 61 crystals, our DFT code and VASP agreed within 0.05 eV on a centre and 1 point on a share nine times in ten, but another choice of orbitals often changes a share by 10 to 60% of itself, and typically moves a centre by 0.1 eV, or by 0.3 for an early metal's d and 0.7 for a metal's p."}, "notes": ["Our DFT code projects the states on free atoms' orbitals, made orthogonal by Löwdin's method, and our own script averages over energy, so counts and shares are approximate.", "A shell's centre is the mean energy of the middle 80% of its filled states, over all its element's atoms, and its marks are the means around their 10% and 90% points. Its count includes its share of the bonds, so a formally empty shell has one too.", "Energies are from the valence-band top, and states are counted down to −12 eV, or −17 for K 3p, P 3p and S 3p. A shell may have gaps between its marks, so its centre is a mean and needn't be a level. Weight in a distant band can pull a mark far out, and the centre too.", "The shares of the highest filled and the lowest empty state are means over any states that are degenerate with them. Those within 0.3 eV can differ, since a flatter band nearby can outweigh that state.", "The rest of the states lies in shells that aren't named, such as most elements' outer s, or in no orbital, as between the atoms. Most metals' empty p shells aren't projected on, so their neighbours' counts and shares take in part of that weight.", "The remaining notes are on the crystal's structure and ground state.", "The gap in r²SCAN+rVV10 is typically 20 to 30% too narrow, by our tests."], "values": {"filled_shells": {"K 3p": {"electrons_per_atom": 6.0, "centre_eV": -13.21, "lower_mark_eV": -13.4, "upper_mark_eV": -13.0}, "Pd 4d": {"electrons_per_atom": 9.0, "centre_eV": -2.73, "lower_mark_eV": -5.2, "upper_mark_eV": -1.1}, "P 3p": {"electrons_per_atom": 2.9, "centre_eV": null, "lower_mark_eV": null, "upper_mark_eV": -2.8}, "S 3p": {"electrons_per_atom": 4.6, "centre_eV": -2.67, "lower_mark_eV": -6.3, "upper_mark_eV": -0.8}}, "shares_within_0.3_eV_of_the_valence_band_top_percent": {"S 3p": 80, "Pd 4d": 18, "the rest": 2}, "shares_within_0.3_eV_of_the_conduction_band_bottom_percent": {"S 3p": 54, "Pd 4d": 32, "P 3p": 4, "the rest": 10}, "shares_of_the_highest_filled_state_percent": {"S 3p": 83, "Pd 4d": 15, "the rest": 1}, "shares_of_the_lowest_empty_state_percent": {"S 3p": 46, "Pd 4d": 33, "P 3p": 9, "the rest": 12}}, "structure": {"cell": {"a": 15.421, "b": 7.02, "c": 10.082}, "sites": [["K", "4c", 0.1212, 0.25, 0.4358], ["K", "4c", 0.1811, 0.25, 0.9185], ["Pd", "4a", 0, 0, 0], ["P", "4c", 0.3285, 0.25, 0.6546], ["P", "4c", 0.4435, 0.25, 0.7853], ["S", "4c", 0.4005, 0.25, 0.4739], ["S", "4c", 0.4093, 0.25, 0.9736], ["S", "8d", 0.009, 0.0076, 0.7673], ["S", "8d", 0.2371, 0.5088, 0.1726]], "relaxed_in": "r²SCAN+rVV10", "starting_structure": "a calculated one from the Materials Project"}, "ground_state": {"method": "r²SCAN+rVV10", "program": "our DFT code", "energy_above_hull_meV_per_atom": 0, "magnetic_order": "none"}, "notes_on_the_results": {"notes": ["Part of P 3p lies far down, among the s bands, which pull its lower mark down to −13.5 eV, and can pull its centre too, which comes out at −7.34 eV, so neither is given as a value.", "The highest energy at which K 3p holds most of the states is −12.97 eV, with no empty range between that and the next filled states."]}, "run_times": {"this_property": ["Our DFT code, r²SCAN+rVV10 single point with density of states (44 atoms, 36 k-points, 192-point k-mesh for the density of states): 2.5 min on 16 vCPUs (AMD EPYC)."]}}